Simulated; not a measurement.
{"formula": "RbCl", "space_group": "Fm-3m", "property": "the optical frequencies, with the atoms that move in each", "method": {"name": "lattice dynamics at Γ, starting from the crystal as relaxed in r²SCAN+D3", "program": "our DFT code", "run_in": "r²SCAN+D3", "as_run": ["Our DFT code calculated the vibrations at Γ by perturbation theory in r²SCAN+D3, for the relaxed crystal."], "in_general": "The harmonic frequencies at the zone centre of the primitive cell are calculated in the ground state's own method and magnetic order, for a metal or an insulator. They leave out the longitudinal shift, anharmonicity and the rest of the zone, so they can't show that a crystal is stable. Against 15 or more crystals' measurements, r²SCAN's and HSE06's highest frequency was typically 2 or 3% off, more if soft. Our DFT code gives the force constants, or VASP the forces on displaced atoms, from which our own scripts take them. The scripts impose the crystal's symmetry and the acoustic sum rule, and find the modes."}, "notes": ["Our DFT code calculated the vibrations at Γ by perturbation theory in r²SCAN+D3, for the relaxed crystal."], "values": {"lowest_optical_vibration_at_Γ_in_cm⁻¹": 124, "highest_vibration_at_Γ_without_the_longitudinal_shift_in_cm⁻¹": 124}, "structure": {"cell": {"a": 6.562}, "sites": [["Rb", "4a", 0, 0, 0], ["Cl", "4b", 0.5, 0.5, 0.5]], "relaxed_in": "r²SCAN+D3", "starting_structure": "a measured one from the Crystallography Open Database"}, "notes_on_the_results": {"notes": ["Optical vibrations at Γ in cm⁻¹: 124 (×3). Its kinetic energy is 71% Cl and 29% Rb. In a polar crystal these are the transverse frequencies.", "Each element's frequency in cm⁻¹, if one of its atoms moved in every primitive cell, all in step, with the other atoms held, as a root mean square over sites and directions: Rb 67 and Cl 104. The root mean square of all the frequencies at Γ, with the three acoustic ones as zero, is 88 cm⁻¹."]}, "run_times": {"this_calculation": ["Our DFT code, r²SCAN+D3 DFPT Γ-point phonons with their ground state (2 atoms, 5×5×5 k-mesh): 12 s on 4 vCPUs (Intel Xeon)."]}}